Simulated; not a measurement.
{"formula": "Pt2CuSi4", "space_group": "Cc", "property": "relaxed structure and formation energy", "method": {"name": "r²SCAN", "program": "dft", "known_error": "On alloys and other crystals with few anions or none in our tests, it missed measured formation enthalpies by 0.05 eV per atom and volumes by 1.5% on average. Its competing phases and elements may have used any of our builds. Put on one zero, their energies agreed within 0.13 meV per atom in nine of ten, but about one magnetic run in fifty ended in another state."}, "notes": ["DFT took every step of the relaxation. No distortion of lower symmetry was looked for, except any that an order of spins or orbitals brings, so the crystal may be unstable against one.", "The values with spin–orbit coupling rest on a further run, with no atom moved. All the others leave it out.", "The hull is built from a list of measured and predicted phases of these elements, in the same method. Most of those were relaxed by a learned potential and then loosely by DFT, which in a few left the potential's cell as it was.", "In our tests the cohesive energies of 22 transition metals missed by 0.4 eV per atom on average, and a compound carries its elements' errors in proportion.", "The states at the Fermi level are averaged over about 0.1 eV.", "A label such as Pt1 counts that element's sites, in the structure's order.", "The formation energy is relative to fcc Pt, fcc Cu and diamond Si.", "Our list of phases has no other structure of this formula, so none was compared."], "caution": "Some of these results are doubtful; see the notes after them.", "values": {"formation_energy_eV_per_atom": -0.313, "energy_above_hull_meV_per_atom": 95, "cohesive_energy_eV_per_atom": 5.16, "band_gap_eV": 0.0, "states_at_fermi_level_per_eV_per_atom": 0.23, "unenhanced_sommerfeld_coefficient_mJ_per_K2_per_mol_of_atoms": 0.54, "density_g_per_cm3": 8.45, "volume_Å3_per_atom": 15.9, "magnetic_order": "none", "formation_energy_with_spin_orbit_eV_per_atom": -0.309, "band_gap_with_spin_orbit_eV": 0.0, "states_at_fermi_level_with_spin_orbit_per_eV_per_atom": 0.22, "dimensions_of_bonding": 3, "is_polar": true, "nearest_neighbours_Å": {"Cu–Si": 2.3, "Pt–Si": 2.35, "Si–Si": 2.41}, "neighbours": {"Pt1": "6 Si at 2.35 to 2.60 Å and 2 Cu at 2.54 and 2.95 Å", "Pt2": "6 Si at 2.40 to 2.57 Å and 1 Cu at 2.61 Å", "Cu": "5 Si at 2.30 to 2.60 Å and 3 Pt (1 at 2.54, 1 at 2.61 and 1 at 2.95 Å)", "Si1": "3 Pt (1 at 2.40, 1 at 2.41 and 1 at 2.47 Å) and 1 Cu at 2.45 Å", "Si2": "2 Si at 2.41 and 2.80 Å, 2 Cu at 2.46 and 2.60 Å and 3 Pt (1 at 2.49, 1 at 2.53 and 1 at 2.60 Å)", "Si3": "1 Si at 2.41 Å, 3 Pt (1 at 2.41, 1 at 2.47 and 1 at 2.57 Å) and 1 Cu at 2.43 Å", "Si4": "1 Cu at 2.30 Å, 3 Pt (1 at 2.35, 1 at 2.37 and 1 at 2.45 Å) and 1 Si at 2.80 Å"}, "shortest_distances_of_other_pairs_Å": {"Pt–Pt": 3.62}, "lowest_mixture_of_other_formulas": [{"formula": "PtSi", "space_group": "Pnma", "share_of_atoms": 0.571, "formation_energy_eV_per_atom": -0.69, "structure_is_from": "the Materials Project"}, {"formula": "Si", "share_of_atoms": 0.25}, {"formula": "Cu4Si", "space_group": "P2_13", "share_of_atoms": 0.179, "formation_energy_eV_per_atom": -0.081, "structure_is_from": "our own calculations"}], "energy_above_that_mixture_meV_per_atom": 95, "lower_form_from_a_second_start": {"space_group": "Cc", "cell": {"a": 7.212, "b": 10.081, "c": 7.012, "beta": 121.25}, "sites": [["Pt", "4a", 0, 0.1227, 0], ["Pt", "4a", -0.0268, 0.3732, 0.5048], ["Cu", "4a", 0.052, 0.1188, 0.6279], ["Si", "4a", 0.165, 0.4808, 0.8736], ["Si", "4a", 0.2048, 0.0514, 0.3991], ["Si", "4a", 0.3198, 0.2473, 0.638], ["Si", "4a", 0.2655, 0.2894, 0.1265]]}}, "structure": {"cell": {"a": 7.265, "b": 10.058, "c": 6.998, "beta": 119.48}, "sites": [["Pt", "4a", 0, 0.1264, 0], ["Pt", "4a", 0.0047, 0.3741, 0.505], ["Cu", "4a", 0.0063, 0.1202, 0.5823], ["Si", "4a", 0.172, 0.4942, 0.8475], ["Si", "4a", 0.209, 0.0354, 0.3865], ["Si", "4a", 0.3299, 0.2226, 0.6329], ["Si", "4a", 0.331, 0.2327, 0.1894]], "relaxed_in": "r²SCAN", "before_relaxation": {"source": "a calculated one from the Alexandria database", "space_group": "Cc", "cell": {"a": 7.286, "b": 10.19, "c": 7.006, "beta": 119.38}, "sites": [["Pt", "4a", 0, 0.1248, 0], ["Pt", "4a", 0.0059, 0.3733, 0.5049], ["Cu", "4a", 0.0076, 0.1208, 0.588], ["Si", "4a", 0.1722, 0.4911, 0.8504], ["Si", "4a", 0.213, 0.0362, 0.3892], ["Si", "4a", 0.3319, 0.2233, 0.6335], ["Si", "4a", 0.3326, 0.2299, 0.1942]]}}, "notes_on_the_results": {"notes": ["Started from a learned potential's guess instead, DFT relaxes the crystal into another form, with space group Cc and 15.57 Å³ per atom, which is 6 meV per atom lower, and which the energy above the hull doesn't count.", "Neighbours in that form: Pt1 has 6 Si at 2.35 to 2.62 Å and 2 Cu at 2.55 and 2.82 Å. Pt2 has 6 Si at 2.46 to 2.64 Å and 2 Cu at 2.67 and 2.81 Å. Cu has 5 Si at 2.26 to 2.61 Å and 4 Pt at 2.55 to 2.82 Å. Si1 has 1 Si at 2.46 Å, 3 Pt (1 at 2.46, 1 at 2.50 and 1 at 2.54 Å) and 1 Cu at 2.61 Å. Si2 has 2 Cu at 2.37 and 2.47 Å, 1 Si at 2.44 Å and 3 Pt (1 at 2.46, 1 at 2.50 and 1 at 2.62 Å). Si3 and Si4 have 1 Cu at 2.26 to 2.30 Å, 3 Pt at 2.35 to 2.64 Å and 1 Si at 2.44 to 2.46 Å. The shortest Pt–Pt distance is 3.40 Å.", "The other values and the later notes are of the crystal, and not of that form.", "No lower state came from starting with parallel spins.", "Its electrons could fill whole bands, but these overlap the next by at least 1.68 eV."]}, "run_times": {"relaxation_and_ground_state": ["The learned potential PET-MAD, first guess at the structure, which DFT may not use (14 atoms): 15 s on 4 vCPUs (AMD EPYC).", "r²SCAN single point, 4 runs (14 atoms): from 23 s (160 k-points, light settings) to 41 s (45 k-points, spin-polarised) on 4 vCPUs (Intel Xeon), summing to 1.9 min.", "r²SCAN single point, 6 runs (14 atoms): from 15 s (160 k-points, spin-polarised, light settings) to 44 s (448 k-points) on 16 vCPUs (Intel Xeon), summing to 2.9 min.", "r²SCAN relaxation, 4 runs (14 atoms): from 16 s (80 k-points, 5 steps) to 71 s (448 k-points, 5 steps) on 16 vCPUs (Intel Xeon), summing to 3.0 min.", "r²SCAN single point with band energies (14 atoms, 245 k-points, bands at 303 k-points): 26 s on 16 vCPUs (AMD EPYC).", "r²SCAN single point with density of states (14 atoms, 84 k-points, 672-point k-mesh for the density of states): 28 s on 16 vCPUs (Intel Xeon).", "r²SCAN+SOC single point with density of states (14 atoms, 84 k-points, 672-point k-mesh for the density of states): 82 s on 16 vCPUs (Intel Xeon).", "Together these used 2.3 vCPU-hours."]}}